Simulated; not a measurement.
{"film": "amorphous In–Ga–Zn oxide (In:Ga:Zn = 4:1:1)", "defect": "none", "method": "Plane-wave PAW DFT in VASP 6.6.1, with the potentials In_d, Ga_d_GW, Zn, O and H, at 450 eV, in a periodic amorphous cell of about 72 metal atoms, made self-consistent at the one k-point (¼, ¼, ¼). Each run begins with a rough one in PBEsol, which in a charged cell gives a BRMIX warning, as it starts from neutral atoms. Every run is a single point at a structure that r²SCAN relaxed in our DFT code, in a cell that a learned potential had quenched. The O K edge is the absorption of X-rays by one O's 1s electron, in the dipole approximation, as the mean of three polarisations. The cell is made self-consistent, without spin, with a whole 1s electron or half of one taken from that O and from the cell, in the meta-GGA r²SCAN or LAK. With that density held, the empty levels are found at four special k-points. A line's energy is its level, plus the cost in total energy of the whole hole in the same functional, plus one constant for each method, which puts crystalline ZnO's highest peak at 537.6 eV, the median of seven published spectra, which span 1.1 eV. Lines are Gaussians, 1 eV wide at half height, and there are no vibrations or excitations of a second electron. Everything is for 528 to 548 eV. The edge is where the cross-section first reaches 0.25 Mb, the mean energy is weighted by it, and a peak is a maximum that stands out by 3% of the highest. An initial-state shift is the depth of r²SCAN's 1s level with no hole, less the mean in the perfect cell. The O were drawn at random. In, Ga and Zn count as bonded to O within 2.65, 2.35 and 2.5 Å, and to H within 2.45, 2.2 and 2.25, and H to O within 1.3.", "film's_making": "The film is modelled by 7 cubic, periodic and stoichiometric cells of 174 atoms, with no surface and no hydrogen of their own. A learned potential cooled each from a melt, at 10 K/ps from 1,900 to 700 K, at no pressure. 1 more of this film's cells was dropped for beginning to crystallise. r²SCAN relaxed the cells to zero pressure, though a cube keeps a shear stress of about 1 GPa, and aged them: it put a vacancy (neutral, and +2) or a proton at each O, or a hydride beside each metal atom, relaxed, undid that and relaxed again, and kept any form that was over 0.04 eV lower with no O–O or metal–metal bond. A wider search can still find lower ones. A sputtered or ALD film isn't made so, and its structure may differ.", "known_errors": "At three sites in r²SCAN with a whole hole, a 3×3×3 mesh in place of the four k-points changed the cross-section by 1% on average, and moved the edge and peaks by at most 0.1 eV, though a faint peak can come or go. No larger cell was tried, and no second code has repeated a spectrum.", "lab_check": "Six measured peaks of crystalline β-Ga₂O₃, In₂O₃ and Mg(OH)₂ were compared with our nearest ones. On the scale that we had fixed beforehand, from the highest peaks of ZnO and MgO, r²SCAN's with a whole hole were 1.0 eV off on average, or 30% of the peaks' spacing, which misses our bar of 15%. That matched different peaks of MgO, so after seeing the spectra we set the scale here on ZnO alone. On it the miss is 0.5 eV (15%) with a whole hole in either functional, which is no fresh test. Half a hole does as well on the oxides, but gives no separate first peak in the hydroxide. The heights weren't checked, and we found no measured spectrum of a film like these or of a defect.", "series": "O K edges: perfect cells of amorphous In–Ga–Zn oxide (In:Ga:Zn = 4:1:1)", "cell": {"name": "cell 5", "atoms": "In48 Ga12 Zn12 O102", "side_Å": 13.17, "film's_density_g/cm³": 6.37}, "atoms": [{"O": "atom 171", "neighbours_(and_how_many_O_each_metal_has)": "In at 2.09 Å (6 O), In at 2.10 Å (5 O), In at 2.11 Å (6 O)", "initial-state_shift_in_r²SCAN_eV": -0.35, "cross-section_in_Mb_at_every_0.5_eV_from_528_eV": {"r²SCAN, whole hole": "0.00 0.00 0.00 0.00 0.01 0.05 0.13 0.29 0.55 0.87 1.11 1.03 0.71 0.46 0.37 0.46 0.63 0.68 0.68 0.75 0.77 0.73 0.74 0.70 0.66 0.59 0.48 0.40 0.33 0.29 0.30 0.32 0.30 0.29 0.29 0.26 0.24 0.27 0.29 0.30 0.34"}, "peaks_in_eV_(and_Mb)": {"r²SCAN, whole hole": "533.1 (1.13), 537.8 (0.77)", "r²SCAN, half a hole": "533.3 (1.18), 537.6 (0.88), 539.5 (0.96)", "LAK, whole hole": "533.1 (1.08), 537.8 (0.74)"}, "edge_eV": {"r²SCAN, whole hole": 531.39, "r²SCAN, half a hole": 531.24, "LAK, whole hole": 531.35}, "mean_energy_eV": {"r²SCAN, whole hole": 538.07, "r²SCAN, half a hole": 538.21, "LAK, whole hole": 538.07}}, {"O": "atom 143", "neighbours_(and_how_many_O_each_metal_has)": "Ga at 1.93 Å (4 O), In at 2.11 Å (5 O), In at 2.13 Å (5 O), In at 2.24 Å (6 O)", "initial-state_shift_in_r²SCAN_eV": 0.86, "cross-section_in_Mb_at_every_0.5_eV_from_528_eV": {"r²SCAN, whole hole": "0.00 0.00 0.00 0.00 0.00 0.01 0.07 0.20 0.30 0.40 0.60 0.88 1.07 0.99 0.75 0.66 0.69 0.72 0.70 0.64 0.62 0.72 0.82 0.75 0.63 0.56 0.52 0.45 0.39 0.37 0.38 0.42 0.45 0.44 0.41 0.40 0.41 0.44 0.47 0.42 0.37"}, "peaks_in_eV_(and_Mb)": {"r²SCAN, whole hole": "534.1 (1.08), 536.6 (0.72), 539.0 (0.82), 544.2 (0.45), 546.9 (0.47)", "r²SCAN, half a hole": "534.0 (1.12), 536.9 (0.90), 539.2 (0.92), 543.9 (0.52), 546.6 (0.54)", "LAK, whole hole": "534.1 (1.04), 536.2 (0.72), 539.0 (0.78), 544.1 (0.44), 546.9 (0.46)"}, "edge_eV": {"r²SCAN, whole hole": 531.72, "r²SCAN, half a hole": 531.68, "LAK, whole hole": 531.7}, "mean_energy_eV": {"r²SCAN, whole hole": 538.86, "r²SCAN, half a hole": 539.05, "LAK, whole hole": 538.87}}, {"O": "atom 149", "neighbours_(and_how_many_O_each_metal_has)": "Ga at 1.95 Å (5 O), In at 2.14 Å (5 O), In at 2.16 Å (6 O), In at 2.20 Å (6 O)", "initial-state_shift_in_r²SCAN_eV": 0.0, "cross-section_in_Mb_at_every_0.5_eV_from_528_eV": {"r²SCAN, whole hole": "0.00 0.00 0.00 0.00 0.00 0.01 0.04 0.09 0.19 0.38 0.70 0.97 1.06 1.01 0.97 0.83 0.59 0.43 0.42 0.51 0.59 0.69 0.86 0.93 0.82 0.74 0.73 0.69 0.60 0.50 0.43 0.40 0.37 0.31 0.28 0.28 0.29 0.28 0.29 0.29 0.24"}, "peaks_in_eV_(and_Mb)": {"r²SCAN, whole hole": "534.0 (1.06), 539.4 (0.93)", "r²SCAN, half a hole": "533.8 (1.04), 535.3 (1.09), 540.5 (1.01)", "LAK, whole hole": "534.0 (1.01), 539.5 (0.89)"}, "edge_eV": {"r²SCAN, whole hole": 532.19, "r²SCAN, half a hole": 532.09, "LAK, whole hole": 532.22}, "mean_energy_eV": {"r²SCAN, whole hole": 538.64, "r²SCAN, half a hole": 538.91, "LAK, whole hole": 538.67}}, {"O": "atom 91", "neighbours_(and_how_many_O_each_metal_has)": "Ga at 1.80 Å (4 O), In at 2.08 Å (5 O), In at 2.11 Å (6 O)", "initial-state_shift_in_r²SCAN_eV": 0.03, "cross-section_in_Mb_at_every_0.5_eV_from_528_eV": {"r²SCAN, whole hole": "0.00 0.00 0.00 0.00 0.00 0.01 0.04 0.12 0.22 0.36 0.63 0.97 1.15 1.09 0.95 0.84 0.76 0.66 0.55 0.48 0.47 0.60 0.79 0.80 0.65 0.52 0.51 0.52 0.49 0.40 0.35 0.34 0.35 0.33 0.30 0.28 0.27 0.27 0.30 0.31 0.31"}, "peaks_in_eV_(and_Mb)": {"r²SCAN, whole hole": "534.1 (1.15), 539.2 (0.82)", "r²SCAN, half a hole": "534.8 (1.23), 539.0 (1.00)", "LAK, whole hole": "534.0 (1.11), 539.2 (0.80), 541.6 (0.50)"}, "edge_eV": {"r²SCAN, whole hole": 532.13, "r²SCAN, half a hole": 532.14, "LAK, whole hole": 532.08}, "mean_energy_eV": {"r²SCAN, whole hole": 538.4, "r²SCAN, half a hole": 538.71, "LAK, whole hole": 538.36}}, {"O": "atom 102", "neighbours_(and_how_many_O_each_metal_has)": "In at 2.12 Å (6 O), In at 2.14 Å (5 O), In at 2.17 Å (6 O), In at 2.29 Å (6 O)", "initial-state_shift_in_r²SCAN_eV": 0.16, "cross-section_in_Mb_at_every_0.5_eV_from_528_eV": {"r²SCAN, whole hole": "0.00 0.00 0.00 0.00 0.00 0.02 0.08 0.18 0.31 0.50 0.79 1.06 1.06 0.80 0.60 0.63 0.77 0.82 0.76 0.68 0.72 0.88 0.92 0.77 0.59 0.48 0.41 0.36 0.32 0.33 0.33 0.29 0.26 0.25 0.26 0.27 0.28 0.31 0.35 0.36 0.36"}, "peaks_in_eV_(and_Mb)": {"r²SCAN, whole hole": "533.7 (1.11), 536.4 (0.82), 538.8 (0.93)", "r²SCAN, half a hole": "533.7 (1.08), 536.4 (0.96), 538.9 (1.18)", "LAK, whole hole": "533.7 (1.09), 536.3 (0.76), 538.8 (0.89)"}, "edge_eV": {"r²SCAN, whole hole": 531.79, "r²SCAN, half a hole": 531.74, "LAK, whole hole": 531.85}, "mean_energy_eV": {"r²SCAN, whole hole": 538.24, "r²SCAN, half a hole": 538.43, "LAK, whole hole": 538.23}}, {"O": "atom 124", "neighbours_(and_how_many_O_each_metal_has)": "In at 2.13 Å (6 O), In at 2.27 Å (6 O), In at 2.28 Å (6 O), In at 2.35 Å (6 O)", "initial-state_shift_in_r²SCAN_eV": 0.21, "cross-section_in_Mb_at_every_0.5_eV_from_528_eV": {"r²SCAN, whole hole": "0.00 0.00 0.00 0.00 0.01 0.03 0.12 0.36 0.76 1.12 1.21 0.99 0.70 0.53 0.49 0.53 0.59 0.60 0.61 0.62 0.60 0.62 0.65 0.65 0.61 0.56 0.53 0.49 0.42 0.37 0.32 0.29 0.26 0.23 0.23 0.24 0.25 0.26 0.29 0.34 0.35"}, "peaks_in_eV_(and_Mb)": {"r²SCAN, whole hole": "532.9 (1.22), 539.2 (0.65)", "r²SCAN, half a hole": "532.9 (1.34), 539.0 (0.85)", "LAK, whole hole": "532.8 (1.17), 539.2 (0.62)"}, "edge_eV": {"r²SCAN, whole hole": 531.31, "r²SCAN, half a hole": 531.16, "LAK, whole hole": 531.21}, "mean_energy_eV": {"r²SCAN, whole hole": 537.86, "r²SCAN, half a hole": 537.91, "LAK, whole hole": 537.84}}, {"O": "atom 140", "neighbours_(and_how_many_O_each_metal_has)": "In at 2.12 Å (6 O), In at 2.16 Å (6 O), In at 2.17 Å (6 O), In at 2.26 Å (5 O)", "initial-state_shift_in_r²SCAN_eV": 0.1, "cross-section_in_Mb_at_every_0.5_eV_from_528_eV": {"r²SCAN, whole hole": "0.00 0.00 0.00 0.00 0.00 0.01 0.06 0.18 0.38 0.63 0.84 0.83 0.71 0.64 0.62 0.59 0.66 0.76 0.83 0.92 1.00 1.04 1.00 0.87 0.71 0.62 0.51 0.39 0.30 0.26 0.24 0.23 0.22 0.22 0.22 0.21 0.21 0.22 0.24 0.25 0.27"}, "peaks_in_eV_(and_Mb)": {"r²SCAN, whole hole": "533.2 (0.86), 538.5 (1.04)", "r²SCAN, half a hole": "533.3 (0.82), 538.9 (1.35)", "LAK, whole hole": "533.2 (0.79), 538.4 (1.01)"}, "edge_eV": {"r²SCAN, whole hole": 531.71, "r²SCAN, half a hole": 531.53, "LAK, whole hole": 531.68}, "mean_energy_eV": {"r²SCAN, whole hole": 538.08, "r²SCAN, half a hole": 538.34, "LAK, whole hole": 538.1}}, {"O": "atom 123", "neighbours_(and_how_many_O_each_metal_has)": "Zn at 2.08 Å (5 O), In at 2.10 Å (6 O), In at 2.14 Å (6 O), In at 2.30 Å (6 O)", "initial-state_shift_in_r²SCAN_eV": -0.26, "cross-section_in_Mb_at_every_0.5_eV_from_528_eV": {"r²SCAN, whole hole": "0.00 0.00 0.00 0.00 0.01 0.03 0.08 0.19 0.35 0.60 0.88 1.03 0.99 0.88 0.79 0.75 0.73 0.64 0.60 0.60 0.62 0.70 0.71 0.61 0.53 0.52 0.53 0.52 0.49 0.44 0.36 0.29 0.26 0.26 0.25 0.27 0.30 0.32 0.34 0.35 0.35"}, "peaks_in_eV_(and_Mb)": {"r²SCAN, whole hole": "533.6 (1.03), 538.8 (0.72)", "r²SCAN, half a hole": "533.8 (1.09), 538.7 (0.88)", "LAK, whole hole": "533.7 (1.01), 538.8 (0.67)"}, "edge_eV": {"r²SCAN, whole hole": 531.72, "r²SCAN, half a hole": 531.57, "LAK, whole hole": 531.71}, "mean_energy_eV": {"r²SCAN, whole hole": 538.24, "r²SCAN, half a hole": 538.38, "LAK, whole hole": 538.23}}], "mean_spectrum_of_those_atoms": {"cross-section_in_Mb_at_every_0.5_eV_from_528_eV": {"r²SCAN, whole hole": "0.00 0.00 0.00 0.00 0.00 0.02 0.08 0.20 0.38 0.61 0.84 0.97 0.93 0.80 0.69 0.66 0.68 0.66 0.65 0.65 0.67 0.75 0.81 0.76 0.65 0.57 0.53 0.48 0.42 0.37 0.34 0.32 0.31 0.29 0.28 0.28 0.28 0.30 0.32 0.33 0.32", "r²SCAN, half a hole": "0.00 0.00 0.00 0.01 0.02 0.06 0.13 0.24 0.39 0.61 0.83 0.97 0.95 0.85 0.78 0.80 0.78 0.76 0.75 0.74 0.78 0.91 1.00 0.94 0.85 0.78 0.72 0.63 0.54 0.47 0.42 0.40 0.37 0.35 0.33 0.32 0.33 0.35 0.36 0.35 0.36", "LAK, whole hole": "0.00 0.00 0.00 0.00 0.01 0.03 0.09 0.22 0.39 0.60 0.82 0.93 0.91 0.79 0.69 0.67 0.67 0.64 0.60 0.61 0.64 0.71 0.77 0.73 0.63 0.55 0.51 0.47 0.41 0.37 0.34 0.32 0.30 0.29 0.27 0.27 0.28 0.30 0.32 0.32 0.32"}, "peaks_in_eV_(and_Mb)": {"r²SCAN, whole hole": "533.6 (0.97), 539.0 (0.81)", "r²SCAN, half a hole": "533.7 (0.98), 539.0 (1.00)", "LAK, whole hole": "533.6 (0.94), 539.0 (0.77)"}, "edge_eV": {"r²SCAN, whole hole": 531.65, "r²SCAN, half a hole": 531.55, "LAK, whole hole": 531.6}, "mean_energy_eV": {"r²SCAN, whole hole": 538.31, "r²SCAN, half a hole": 538.5, "LAK, whole hole": 538.3}}, "run_times": ["r²SCAN ground state, with core levels and field gradients, in VASP (174 atoms): 583 s on 16 vCPUs (AMD EPYC).", "r²SCAN single point with a core hole, and its absorption at that density, in VASP, 8 runs (174 atoms): 1,679 to 3,294 s each on 16 vCPUs (AMD EPYC, Intel Xeon).", "r²SCAN single point with half a core hole, and its absorption at that density, in VASP, 8 runs (174 atoms): 1,493 to 5,100 s each on 16 vCPUs (AMD EPYC, Intel Xeon).", "LAK single point with a core hole, and its absorption at that density, in VASP, 8 runs (174 atoms): 1,622 to 3,423 s each on 16 vCPUs (AMD EPYC, Intel Xeon).", "LAK ground state, with core levels and field gradients, in VASP (174 atoms): 1,000 s on 16 vCPUs (AMD EPYC)."]}